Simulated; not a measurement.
{"material": "ZrO2 with Sr on 6.25% of the cation sites and compensating vacancies on 3.12% of the O sites, as a (001) film at -2% biaxial strain", "wanted": "its permittivity, stiffness and piezoelectric constants", "series": ["ZrO2 with n Sr on cation sites and n anion vacancies, in a cell of 32 formula units, as a (001) film at -2% strain: the number n changes", "Fluorite oxides with 2 Sr on cation sites and 2 anion vacancies, in a cell of 32 formula units, as a (001) film at -2% strain: the host changes", "ZrO2 with 2 Sr on cation sites and 2 anion vacancies, in a cell of 32 formula units, as a (001) film: the strain changes", "ZrO2 with 2 X on cation sites and 2 anion vacancies, in a cell of 32 formula units, as a (001) film at -2% strain: the element X changes"], "method": "Plane-wave PAW DFT in our DFT code, at 0 K, in a neutral periodic cell of 32 formula units, Zr30Sr2O62, with a smooth cutoff centred at 570 eV (510 in HSE06). Structures were searched with the learned potential PET-MAD, and relaxed on the forces of r²SCAN+rVV10. The cations are in one fixed quasi-random arrangement. Vacancies and guest anions are on the lowest sites that a search of each stress-free phase found. The search for the tetragonal phase leans against forms in which Hf and Zr lose their eighth bond, so such a form can lie lower. The film is a bulk cell with no surfaces, whose plane is held at this strain from the same composition's stress-free polar phase (positive is tensile). It can stretch and shear out of that plane. The other phases are clamped to that plane, each in the lowest of the orientations that fit it best. One that wasn't found may last in an orientation that fits less well. Values in r²SCAN, PBEsol and LDA are each relaxed again in that functional, on its own lattice. Gaps are between the last filled and the first empty level on four k-points that include Γ, after a search for lower electronic states, and HSE06's are on the r²SCAN+rVV10 structures. Optical permittivities and Born charges are by perturbation theory, on k-points that our DFT code refines. The ions' harmonic response, the stiffness and the Berry phases are by finite differences on the k-point (¼, ¼, ¼).", "definitions": "Permittivities are relative and at fixed strain, stiffnesses are at fixed field, and piezoelectric constants are the proper ones. All are those of one domain, with no part from moving walls, hopping defects or a change of phase. Axes 1, 2 and 3 are x, y and z, which lie along or near each cell's a, b and c. In the polar phase a is the long axis, and c points along the polarisation as counted from the fluorite structure. The tetragonal phase has a cell like the fluorite's, and its fourfold axis is that of its largest shift, which is usually a. d33f is along the normal of the film, with the plane across it clamped. A mean is a third of the trace. Stiffnesses are the slopes of the stress in the strained state, and C13 is that of σ3. The effective polar frequency is that at which one vibration with all the Born charges' strength would give the ions' part of the permittivity. The shifts are means along axis 3, for a field or a strain along it, and linearity is tested only there. Coordinations are Hoppe's effective ones.", "known_errors": ["Mean errors of r²SCAN+rVV10 against measurements at room temperature, with marks that were set beforehand: monoclinic and polar fluorites' static permittivity, 17% on 4 values (mark 25%); bulk yttria-stabilised zirconia's static permittivity, 21% on 4 values (mark 20%) and 44% on 1 change with doping, which misses; doped tetragonal and cubic films' static permittivity, 41% on 6 values (mark 25%), which misses; yttria-stabilised zirconia's optical permittivity, 9% on 1 value (mark 10%).", "For HfO2 and its alloys alone, the sizes were off by these amounts: static permittivity −31 to +145% (8 values).", "For ZrO2 and its alloys alone, the sizes were off by these amounts: static permittivity −11 to +27% (6 values); optical permittivity +9% (1 value).", "Laboratories differ by up to about half on these permittivities. Stiffnesses, piezoelectric constants, strained films and uncompensated vacancies weren't checked against measurements.", "Against denser k-meshes, in one or two doped cells, the semilocal permittivities, stiffnesses and e33 moved by 0.2% at most, and the shears' e by under 2%, but the one k-point splits tetragonal HfO2's two equal principal values by up to 6%.", "In 16 polar cells VASP, along our DFT code's patterns of shifts, differed on average by 2.9% in the ions' part of ε33, 3.7% in e33 and 0.6% in C33.", "In 3 doped hafnias, the standard deviation between two or three quasi-random arrangements was 0 to 2% in the monoclinic phase's mean static permittivity, 1 to 5% in the polar one's, 18 to 39% in the tetragonal one's and 7 to 43% in e33.", "In 5 doped zirconias, the standard deviation between two or three quasi-random arrangements was 0 to 1% in the monoclinic phase's mean static permittivity, 1 to 10% in the polar one's, 2 to 7% in the tetragonal one's and 3 to 32% in e33."], "doubts": ["Some of these results are doubtful; see the notes after them."], "phases": {"polar orthorhombic (Pca2₁)": {"mean_static_permittivity": {"r²SCAN+rVV10": 24.0, "r²SCAN": 24.6, "PBEsol": 25.3, "LDA": 24.4}, "static_permittivity_normal_to_the_film": {"r²SCAN+rVV10": 28.3, "r²SCAN": 28.7, "PBEsol": 29.2, "LDA": 29.2}, "static_permittivity_11_22_33": {"r²SCAN+rVV10": [20.6, 23.2, 28.3], "r²SCAN": [21.2, 23.8, 28.7], "PBEsol": [21.7, 24.9, 29.2], "LDA": [20.4, 23.7, 29.2]}, "mean_optical_permittivity": {"r²SCAN+rVV10": 4.94, "r²SCAN": 4.91, "PBEsol": 5.38, "LDA": 5.37}, "e33_C_per_m2": {"r²SCAN+rVV10": -1.14, "r²SCAN": -0.84, "PBEsol": -1.01, "LDA": -1.44}, "e31_C_per_m2": {"r²SCAN+rVV10": -0.63, "r²SCAN": -0.67, "PBEsol": -0.46, "LDA": -0.14}, "e32_C_per_m2": {"r²SCAN+rVV10": -2.34, "r²SCAN": -2.2, "PBEsol": -2.17, "LDA": -2.39}, "e15_C_per_m2": {"r²SCAN+rVV10": -0.06, "r²SCAN": -0.11, "PBEsol": -0.05, "LDA": 0.06}, "e24_C_per_m2": {"r²SCAN+rVV10": 0.64, "r²SCAN": 0.65, "PBEsol": 0.69, "LDA": 0.71}, "d33f_pm_per_V": {"r²SCAN+rVV10": -3.18, "r²SCAN": -2.32, "PBEsol": -2.86, "LDA": -3.89}, "C11_C22_C33_GPa": {"r²SCAN+rVV10": [388, 323, 362], "r²SCAN": [380, 331, 367], "PBEsol": [373, 320, 356], "LDA": [393, 329, 370]}, "C23_C13_C12_GPa": {"r²SCAN+rVV10": [126, 129, 172], "r²SCAN": [129, 125, 168], "PBEsol": [126, 130, 171], "LDA": [130, 145, 188]}, "C44_C55_C66_GPa": {"r²SCAN+rVV10": [86, 83, 114], "r²SCAN": [84, 79, 110], "PBEsol": [79, 77, 107], "LDA": [83, 82, 112]}, "gap_eV": {"r²SCAN+rVV10": 4.02, "r²SCAN": 4.06, "PBEsol": 3.55, "LDA": 3.53, "HSE06": 5.12}, "lattice_constants_A": {"r²SCAN+rVV10": [5.188, 4.965, 5.205], "r²SCAN": [5.203, 4.977, 5.217], "PBEsol": [5.173, 4.955, 5.194], "LDA": [5.129, 4.921, 5.156]}, "what_explains_them_in_r²SCAN+rVV10": {"volume_per_cation_site_A3": 33.51, "density_g_per_cm3": 6.045, "by_element": {"Sr": {"coordination": 6.1, "bond_A": 2.442, "bader_charge_e": 1.59, "mean_born_charge_e": 2.66, "shift_against_O_pm_per_MV_per_cm": 1.0, "shift_against_O_pm_per_percent_of_strain": -1.95}, "Zr": {"coordination": 6.5, "bond_A": 2.125, "bader_charge_e": 2.67, "mean_born_charge_e": 5.32, "shift_against_O_pm_per_MV_per_cm": 1.01, "shift_against_O_pm_per_percent_of_strain": -0.93}, "O": {"coordination": 3.3, "bond_A": 2.127, "bader_charge_e": -1.35, "mean_born_charge_e": -2.66}}, "mean_stress_in_the_plane_GPa": -8.5, "anions'_mean_polar_shift_A": 0.296, "vacancies'_and_guest_anions'_sites": [{"what": "anion vacancy", "bonded_sites": ["Sr", "Zr", "Zr"], "nearest_dopant_A": 2.0, "nearest_vacancy_A": 6.9}, {"what": "anion vacancy", "bonded_sites": ["Sr", "Zr", "Zr"], "nearest_dopant_A": 2.0, "nearest_vacancy_A": 6.9}], "effective_polar_frequency_per_cm": 308, "ions'_part_of_the_permittivity_33": {"linear": 23.4, "between fields of ±1 MV/cm": 23.5}, "with_the_ions_clamped": {"e33_C_per_m2": 0.58, "C33_GPa": 412}, "ions'_part_of_e33_C_per_m2": {"linear": -1.72, "between strains of ±0.5%": -1.72}}}, "tetragonal (P4₂/nmc)": {"orientation": "It has its fourfold axis in the film's plane.", "mean_static_permittivity": {"r²SCAN+rVV10": 38.7, "r²SCAN": 47.9, "PBEsol": 41.5, "LDA": 33.4}, "static_permittivity_normal_to_the_film": {"r²SCAN+rVV10": 52.1, "r²SCAN": 71.7, "PBEsol": 55.1, "LDA": 40.0}, "static_permittivity's_principal_values": {"r²SCAN+rVV10": [22.6, 35.8, 57.6], "r²SCAN": [23.0, 38.8, 81.9], "PBEsol": [24.3, 38.5, 61.9], "LDA": [23.8, 33.4, 43.0]}, "mean_optical_permittivity": {"r²SCAN+rVV10": 4.99, "r²SCAN": 4.97, "PBEsol": 5.45, "LDA": 5.45}, "gap_eV": {"r²SCAN+rVV10": 4.51, "r²SCAN": 4.53, "PBEsol": 3.97, "LDA": 3.95, "HSE06": 5.64}, "lattice_constants_A": {"r²SCAN+rVV10": [5.188, 4.965, 5.168], "r²SCAN": [5.203, 4.977, 5.182], "PBEsol": [5.173, 4.955, 5.153], "LDA": [5.129, 4.921, 5.108]}, "share_of_Hf_and_Zr_with_eight_bonds_of_those_that_vacancies_allow": {"r²SCAN+rVV10": 0.98, "r²SCAN": 0.98, "PBEsol": 0.98, "LDA": 0.98}, "what_explains_them_in_r²SCAN+rVV10": {"angles_deg": [90.3, 89.7, 90.0], "volume_per_cation_site_A3": 33.28, "density_g_per_cm3": 6.087, "by_element": {"Sr": {"bond_A": 2.444, "bader_charge_e": 1.59, "mean_born_charge_e": 2.57, "shift_against_O_pm_per_MV_per_cm": 1.83}, "Zr": {"coordination": 6.8, "bond_A": 2.146, "bader_charge_e": 2.69, "mean_born_charge_e": 5.41, "shift_against_O_pm_per_MV_per_cm": 1.82}, "O": {"coordination": 3.4, "bond_A": 2.155, "bader_charge_e": -1.35, "mean_born_charge_e": -2.7}}, "mean_stress_in_the_plane_GPa": -6.7, "anions'_mean_tetragonal_shift_along_a_b_c_A": [0.18, 0.0, 0.08], "vacancies'_and_guest_anions'_sites": [{"what": "anion vacancy", "bonded_sites": ["Zr", "Zr", "Zr", "Zr"], "nearest_dopant_A": 4.0, "nearest_vacancy_A": 5.3}, {"what": "anion vacancy", "bonded_sites": ["Zr", "Zr", "Zr", "Zr"], "nearest_dopant_A": 4.0, "nearest_vacancy_A": 5.3}], "effective_polar_frequency_per_cm": 233, "ions'_part_of_the_permittivity_33": {"linear": 46.9, "between fields of ±1 MV/cm": 46.9}}}, "monoclinic (P2₁/c)": {"orientation": "It has its long axis (when stress-free) along the film's normal and its twofold axis in the film's plane.", "mean_static_permittivity": {"r²SCAN+rVV10": 20.2, "r²SCAN": 20.2, "PBEsol": 20.6, "LDA": 19.9}, "static_permittivity_normal_to_the_film": {"r²SCAN+rVV10": 17.2, "r²SCAN": 17.3, "PBEsol": 17.7, "LDA": 17.1}, "static_permittivity's_principal_values": {"r²SCAN+rVV10": [17.2, 20.2, 23.1], "r²SCAN": [17.3, 20.6, 22.7], "PBEsol": [17.7, 20.9, 23.4], "LDA": [17.0, 19.7, 23.0]}, "mean_optical_permittivity": {"r²SCAN+rVV10": 4.78, "r²SCAN": 4.75, "PBEsol": 5.2, "LDA": 5.19}, "gap_eV": {"r²SCAN+rVV10": 3.9, "r²SCAN": 3.91, "PBEsol": 3.42, "LDA": 3.41, "HSE06": 5.0}, "lattice_constants_A": {"r²SCAN+rVV10": [5.188, 4.965, 5.412], "r²SCAN": [5.203, 4.977, 5.435], "PBEsol": [5.173, 4.955, 5.409], "LDA": [5.129, 4.921, 5.361]}, "what_explains_them_in_r²SCAN+rVV10": {"angles_deg": [96.9, 90.1, 90.0], "volume_per_cation_site_A3": 34.6, "density_g_per_cm3": 5.855, "by_element": {"Sr": {"coordination": 5.5, "bond_A": 2.397, "bader_charge_e": 1.59, "mean_born_charge_e": 2.69, "shift_against_O_pm_per_MV_per_cm": 0.9}, "Zr": {"coordination": 6.4, "bond_A": 2.118, "bader_charge_e": 2.67, "mean_born_charge_e": 5.25, "shift_against_O_pm_per_MV_per_cm": 0.5}, "O": {"coordination": 3.3, "bond_A": 2.123, "bader_charge_e": -1.34, "mean_born_charge_e": -2.63}}, "mean_stress_in_the_plane_GPa": -8.2, "vacancies'_and_guest_anions'_sites": [{"what": "anion vacancy", "bonded_sites": ["Sr", "Zr", "Zr"], "nearest_dopant_A": 2.0, "nearest_vacancy_A": 4.7}, {"what": "anion vacancy", "bonded_sites": ["Sr", "Zr", "Zr"], "nearest_dopant_A": 2.0, "nearest_vacancy_A": 4.7}], "effective_polar_frequency_per_cm": 338, "ions'_part_of_the_permittivity_33": {"linear": 12.6, "between fields of ±1 MV/cm": 12.6}}}}, "changes": {"from": "ZrO2 with Sr on 6.25% of the cation sites and compensating vacancies on 3.12% of the O sites, as a (001) film at 0% biaxial strain", "the polar phase's static permittivity normal to the film": {"r²SCAN+rVV10": -0.5, "r²SCAN": -1.0, "PBEsol": -0.4, "LDA": 0.9, "methods_agree_on_the_sign": "no"}, "the polar phase's e33, in C/m²": {"r²SCAN+rVV10": 0.45, "r²SCAN": 0.54, "PBEsol": 0.44, "LDA": 0.29, "methods_agree_on_the_sign": "yes"}, "the polar phase's d33 with its plane clamped, in pm/V": {"r²SCAN+rVV10": 1.54, "r²SCAN": 1.78, "PBEsol": 1.56, "LDA": 1.17, "methods_agree_on_the_sign": "yes"}, "the tetragonal phase's static permittivity normal to the film, with its fourfold axis in the film's plane": {"LDA": -44.6, "methods_agree_on_the_sign": "no", "note": "In at least one method the other case's tetragonal cell is far from its pure phase."}, "the monoclinic phase's static permittivity normal to the film, with its long axis (when stress-free) along the film's normal and its twofold axis in the film's plane": {"r²SCAN+rVV10": 0.2, "r²SCAN": -0.2, "PBEsol": 0.1, "LDA": 0.6, "methods_agree_on_the_sign": "too close to tell"}}, "r²SCAN+rVV10_structure_of_the_polar_phase": {"cell_A": [[10.375, 0.0, 0.0], [0.0, 9.93, 0.0], [-0.008, 0.005, 10.409]], "fractional_positions": {"Sr": "0.9991 0.0173 0.9945; 0.7486 0.5163 0.7494", "Zr": "0.9812 0.9874 0.5055; 0.0179 0.7541 0.7529; 0.0184 0.7569 0.2503; 0.9860 0.4809 0.9969; 0.9819 0.4890 0.5009; 0.0109 0.2608 0.7430; 0.0110 0.2653 0.2677; 0.7650 0.9802 0.7451; 0.7678 0.9918 0.2539; 0.7444 0.7675 0.0181; 0.7335 0.7603 0.4931; 0.7673 0.4896 0.2517; 0.7329 0.2556 0.0037; 0.7315 0.2567 0.5027; 0.4849 0.9864 0.9964; 0.4811 0.9909 0.4978; 0.4981 0.7638 0.7394; 0.5143 0.7581 0.2479; 0.4932 0.4901 0.0039; 0.4858 0.4851 0.5019; 0.5202 0.2547 0.7507; 0.5162 0.2573 0.2514; 0.2570 0.9886 0.7537; 0.2637 0.9867 0.2522; 0.2339 0.7555 0.0010; 0.2299 0.7571 0.4991; 0.2681 0.4883 0.7456; 0.2669 0.4890 0.2462; 0.2536 0.2632 0.9883; 0.2356 0.2560 0.4972", "O": "0.8590 0.8392 0.8695; 0.8768 0.8377 0.6240; 0.8719 0.8520 0.3767; 0.8784 0.8456 0.1347; 0.9516 0.5833 0.8242; 0.8159 0.5855 0.5312; 0.9402 0.5793 0.3050; 0.8112 0.5796 0.0505; 0.8848 0.3216 0.8877; 0.8795 0.3503 0.6221; 0.8672 0.3504 0.3785; 0.8845 0.3508 0.1319; 0.9355 0.0750 0.7666; 0.8047 0.0740 0.5507; 0.9393 0.0853 0.3125; 0.8062 0.0934 0.0834; 0.6160 0.8618 0.8738; 0.6242 0.8906 0.6248; 0.6150 0.8932 0.3749; 0.6299 0.9010 0.1268; 0.5768 0.6506 0.5825; 0.6862 0.6651 0.3071; 0.5708 0.6610 0.0685; 0.6146 0.3791 0.8837; 0.6218 0.3830 0.6193; 0.6199 0.3965 0.3747; 0.6341 0.3925 0.1291; 0.6779 0.1398 0.8298; 0.5653 0.1508 0.5757; 0.6803 0.1599 0.3220; 0.5530 0.1581 0.0711; 0.3655 0.8548 0.8730; 0.3736 0.8568 0.6215; 0.3673 0.8493 0.3737; 0.3849 0.8547 0.1211; 0.4659 0.5866 0.8200; 0.3254 0.5931 0.5735; 0.4346 0.5855 0.3165; 0.3188 0.5833 0.0674; 0.3742 0.3595 0.8695; 0.3808 0.3491 0.6230; 0.3680 0.3535 0.3727; 0.3860 0.3535 0.1236; 0.4227 0.0922 0.8254; 0.3114 0.0885 0.5729; 0.4305 0.0889 0.3228; 0.2951 0.0840 0.0673; 0.1238 0.8802 0.8701; 0.1279 0.8952 0.6241; 0.1180 0.8945 0.3783; 0.1390 0.8808 0.1328; 0.2000 0.6575 0.8160; 0.0693 0.6552 0.5719; 0.1869 0.6560 0.3235; 0.0740 0.6435 0.0758; 0.1287 0.3948 0.8735; 0.1344 0.3924 0.6254; 0.1207 0.3991 0.3750; 0.1299 0.3541 0.1191; 0.1671 0.1498 0.8376; 0.0624 0.1663 0.5514; 0.1828 0.1599 0.3126"}}, "notes_on_the_results": {"doubts": ["The methods disagree widely on the polar phase's e33, in C/m²: from -1.44 to -0.84."]}, "run_times": ["one phase's search with PET-MAD, and its r²SCAN+rVV10 relaxations in our DFT code, 3 runs (94 atoms): 1,149 to 1,624 s each on 4 vCPUs (AMD EPYC).", "one phase's search with PET-MAD, and its r²SCAN+rVV10 relaxations in our DFT code, 3 runs (94 atoms): 1,723 to 2,992 s each on 8 vCPUs (AMD EPYC).", "one phase's r²SCAN+rVV10 relaxations in our DFT code as a clamped film, with starts and steps from PET-MAD, 3 runs (94 atoms): 121 to 302 s each on 8 vCPUs (AMD EPYC).", "r²SCAN+rVV10 relaxations and responses to fields and strains, for 3 phases, in our DFT code (94 atoms): 3,584 s on 16 vCPUs (AMD EPYC).", "the phases relaxed again in r²SCAN, in our DFT code, with steps from PET-MAD (94 atoms): 245 s on 8 vCPUs (AMD EPYC).", "r²SCAN relaxations and responses to fields and strains, for 3 phases, in our DFT code (94 atoms): 1,953 s on 16 vCPUs (Intel Xeon).", "the phases relaxed again in PBEsol, in our DFT code, with steps from PET-MAD (94 atoms): 163 s on 8 vCPUs (AMD EPYC).", "PBEsol relaxations and responses to fields and strains, for 3 phases, in our DFT code (94 atoms): 1,272 s on 16 vCPUs (AMD EPYC 9755).", "the phases relaxed again in LDA, in our DFT code, with steps from PET-MAD (94 atoms): 195 s on 8 vCPUs (AMD EPYC).", "LDA relaxations and responses to fields and strains, for 3 phases, in our DFT code (94 atoms): 1,267 s on 16 vCPUs (Intel Xeon).", "HSE06 single points in our DFT code, with a search for lower electronic states (94 atoms): 23 s on one H100."]}